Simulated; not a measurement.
{"title": "HF adding across the Zr–O back bond of (*O)₃ZrF, with H₂O as the proton's relay, on α-cristobalite SiO₂(101) with 4.9 single silanols per nm²", "sort": "addition across a back bond", "process": "chemical etching, by neutral molecules or atoms in a vacuum, with no ions, light or solvent", "equation": "(*O)₃ZrF + HF(g) + H₂O(g) → (*O)₂ZrF₂···*OH + H₂O(g)", "notation": "A star marks an atom that is bound to the rest of the solid, a dot a dangling bond, and (g) one molecule or atom in the gas.", "surface": "α-cristobalite SiO₂(101) with 4.9 single silanols per nm². Zr took the place of the reacting Si atom. On the reacting Zr atom, F took the place of OH.", "molecules": ["HF, hydrogen fluoride", "H₂O, water"], "series": [{"series": "A molecule breaks one of a surface atom's bonds (the etchant: HF; the surface: α-cristobalite SiO₂(101) with 4.9 single silanols per nm²; the site: 1; the bond: to *O (a back bond); the atom's end groups: F; the atom's bonds to the solid: 3; the reacting element: Zr)", "what_changes": "the proton's relay", "here": "H₂O"}, {"series": "A molecule breaks one of a surface atom's bonds (the etchant: HF; the proton's relay: H₂O; the surface: α-cristobalite SiO₂(101) with 4.9 single silanols per nm²; the site: 1; the bond: to *O (a back bond); the atom's end groups: F; the atom's bonds to the solid: 3)", "what_changes": "the reacting element", "here": "Zr"}, {"series": "A molecule breaks one of a surface atom's bonds (the etchant: HF; the proton's relay: H₂O; the surface: α-cristobalite SiO₂(101) with 4.9 single silanols per nm²; the site: 1; the atom's end groups at first: F; the reacting element: Zr; the kind of bond: one to the solid; the earlier steps' gas: HF)", "what_changes": "the number of earlier steps on that atom", "here": "0, (*O)₃ZrF, bond to *O (a back bond)"}], "method": {"slab": "The slab was cut from the bulk crystal, with two sheets of tetrahedra. Its lowest layers are held at the bulk's places, and their cut bonds are capped with H. Its top was annealed with the learned potential PET-MAD-S 1.6, and r²SCAN+rVV10 then chose among several forms. For this record DFT relaxed all but the 40 held atoms of the slab's 111 (ZrSi₃₁H₁₅O₆₃F), in a periodic cell of 12.86 by 12.86 Å at 99° (1.63 nm²) that is 25 Å high. The cell's sides and the held atoms' places were set beforehand, with our DFT code, another plane-wave PAW code.", "dft": "Plane-wave PAW DFT in VASP 6.6.1, with a cutoff of 500 eV, the Γ point alone, Gaussian smearing of 0.01 eV and a dipole correction. Each gas is one molecule in a box, at the same cutoff. The PAW datasets are VASP's F_GW_new, H_GW, O_GW_new, Si and Zr_sv_GW, whose projectors are applied in real space on slabs. Structures were converged on r²SCAN+rVV10's own forces, to 0.03 eV/Å unless a doubt says otherwise, by our optimiser, in which a learned potential only chooses the next point. Each energy is then a single point from a fresh start, with its total moment held at a whole number. Where a closed shell on a slab had orbitals that polarise easily, or a narrow gap, a start with opposed moments was tried too, and a triplet if that won, if the gap was narrow or, in r²SCAN+rVV10, if one atom had filled and empty levels close together. A molecule with a small gap was tried at other total moments. Other methods began from r²SCAN+rVV10's moments, and on a slab kept an open shell's total. The lowest state is given, and that search can miss a lower one. The values in HSE06-D3(BJ), rev-vdW-DF2 and RPBE are such single points on r²SCAN+rVV10's structures, and not those methods' own minima or saddles. RPBE has no dispersion term, so can put a state that dispersion binds, as it does a large adsorbed molecule, far too high. Short launches in RPBE start each run, seed its spins, and print the charges of r²SCAN+rVV10's orbitals, which they then hold still. Their energies and forces, of which VASP can warn, aren't used. HSE06's exact exchange is on VASP's coarser grid (PRECFOCK = Fast), which by an estimate puts about 1% of such cases off by 0.02 to 0.05 eV, or over 10% of a small value.", "search": "Paths were searched with the potential PET-MAD (PET-MAD-S 1.6, learned from r²SCAN without spin), with D3(BJ) added. From 3 choices of reacting atoms it relaxed 261 poses with the bonds half made, tried to climb from 31 of them to saddles, and drove the bonds from 16 other starts, and found 36 paths, repeats included. One of the lowest paths was then tried in DFT. A lower path, or another reaction altogether, may exist. Any barrier between the gas and the path's start wasn't searched for in DFT. Beside those counts, a second search from 40 new starts, with another learned potential, offered DFT two further paths. The lowest product was also sought by a second search, from new starts.", "clusters": "A value “on a cluster” is the slab's in HSE06-D3(BJ), plus the named method's less HSE06-D3(BJ)'s on H8F2O4SiZr, which is cut from each structure around the reacting atoms, with H on its 5 cut bonds. A gas is its own cluster. Those runs are PySCF's, all-electron and scalar-relativistic (X2C), with density fitting and no counterpoise correction. The functionals are in x2c-TZVPPall with added diffuse functions, and the VV10 and rVV10 terms are evaluated on densities that were converged without them. CCSD(T) is on restricted Hartree–Fock orbitals in x2c-TZVPPall, with a frozen core, and without the empty natural orbitals that MP2 and HSE06 hardly fill. MP2 adds those orbitals and the step to x2c-QZVPPall with diffuse functions, without extrapolating. Whatever the cluster leaves out, such as most of a molecule's binding by dispersion, stays the hybrid's. As a test of the cut, the change from r²SCAN+rVV10 to HSE06-D3(BJ) in the reaction energy differs by 0.02 eV between cluster and slab, or 2% of that value. In six steps of deposition, ωB97M-V's values on a cluster lay a mean 0.07 eV (6%) from its values on the whole slab in our DFT code, mostly binding more, and 0.19 eV (25%) for one adsorption.", "zero_point_terms": "They are harmonic, from the vibrations of 11 atoms at and around the reacting bonds, with all the others held. DFT's are from central differences of 0.03 Å, which soften the turning of an X–H, so that a free H₂'s or HF's reads up to about 200i cm⁻¹. "}, "known_errors": ["Where 17 saddles from the same search were set against experiments, mostly for small molecules on silicon and metals, r²SCAN+rVV10's energy from the gas was off by 0.38 eV on average (70% of their mean size), and too low in 16. Against seven measured activation energies of eliminations from silanes, halodisilanes and germanes in the gas, r²SCAN+rVV10 with zero-point terms was off by 0.18 eV on average (8%), and missed our mark on the changes between like reactions (0.28 eV off, or about 100% of their mean size). On those molecules ωB97M-V (7%) and CCSD(T) (5%) met our marks. The highest step of one atom's removal didn't predict the measured activation energies of eight whole etches of Si and SiO₂, and missed our mark. Three of those, all by halogens or their atoms, had a stage for which no path to a stable product was found, and the other five were off by 0.8 eV on average (about 80%). These checks, and any counts of repeated searches, are from calculations in our DFT code, another code. The quickest 26 of 28 steps that were searched afresh in both codes had the same sort of outcome, though in one a search found only a part of the path. Their r²SCAN+rVV10 barriers and other energies differed by a mean 0.018 eV (under 2%), and by at most 0.05 eV but for two reaction energies (0.13 and 0.28 eV), whose searches probably found different products. The other 2 weren't compared.", "In a random 44 steps with a whole barrier, a harder search from another seed moved that by a mean 0.04 eV (3%), and lowered no highest saddle by over 0.05 eV, but in two it found only a barrier 0.3 or 0.5 eV (5 or 48%) higher. Of eight with a partial or stray path, it lowered one by 1.05 eV (75% of those barriers' mean). Of 11 with no barrier, it gave a saddle in one. ", "Energies are electronic ones, extrapolated to no smearing, with no zero-point, thermal or entropy terms and no spin–orbit coupling. They hold for this slab and coverage, and the slab's size wasn't varied for this case."], "doubts": ["Some of these results are doubtful; see the notes after them."], "reacting_bonds": {"mechanism_searched": "The reacting Zr atom gains F, and its O gains H. The proton goes by way of H₂O, which takes it and gives up one of its own. The learned potential found no product in which those two stay apart, so they may keep a dative bond (···).", "site_and_mechanism": "by a relay", "bonds_to_form": ["Zr81–F112", "O114–H113", "O85–H115"], "bonds_to_break": ["F112–H113", "O114–H115"], "bonds_free_to_break_or_stay": ["Zr81–O85"]}, "outcome": "No barrier was found along this path. DFT followed it downhill to the reacted state. It starts 0.68 eV below the reactants apart, with the gas's nearest atom 2.9 Å from one of the surface's. That took a rough scan of the bonds' lengths out of a shallow minimum, which rose by no more than 0.06 eV. The step's largest rise is from the path's end to the products apart.", "values": [{"quantity": "barrier from the path's start to its end", "definition": "No saddle was found, in r²SCAN+rVV10. The other methods didn't test that.", "eV": {"r²SCAN+rVV10": 0.0}}, {"quantity": "largest rise", "definition": "Each method's own largest rise from one state to a later one, between the reactants and the products, among the states that it calculated. In r²SCAN+rVV10 it's from the path's end to the products apart. In r²SCAN+rVV10 its surface after the step lies 0.35 eV above the lowest product found, so a better way to the gas may need up to that much less.", "eV": {"r²SCAN+rVV10": 0.86, "CCSD(T) on a cluster": 0.77, "HSE06-D3(BJ)": 0.81, "rev-vdW-DF2": 0.8, "RPBE": 0.48, "ωB97M-V on a cluster": 0.79}, "agreement": "The slab's 3 methods with dispersion span 0.06 eV, or 7% of r²SCAN+rVV10's value.", "zero_point_term_to_add_eV": {"r²SCAN+rVV10": -0.09}}, {"quantity": "reaction energy", "definition": "The energy of the products apart less that of the reactants apart. It's negative where the step releases energy. The surface after was relaxed from this path's end, and may not be in its lowest form.", "eV": {"r²SCAN+rVV10": -1.05, "CCSD(T) on a cluster": -0.92, "HSE06-D3(BJ)": -0.89, "rev-vdW-DF2": -0.88, "RPBE": -0.5, "ωB97M-V on a cluster": -0.98}, "agreement": "The slab's 3 methods with dispersion agree on the sign, and span 0.17 eV, or 16% of r²SCAN+rVV10's value. RPBE, without dispersion, has the same sign as r²SCAN+rVV10.", "zero_point_term_to_add_eV": {"r²SCAN+rVV10": 0.11}}, {"quantity": "reaction energy to the lowest product found", "definition": "The same equation's energy, to the lowest product of a separate search over sites and conformers, which a learned potential proposed and DFT relaxed. No path to that product was calculated. This case's series take this value. Its route or site: by a relay. In it O57 is bonded to H115, Si53 and Zr81; Zr81 is bonded to F111, O78, O85, F112 and O57; F112 is bonded to Zr81; H115 is bonded to O57.", "eV": {"r²SCAN+rVV10": -1.39, "HSE06-D3(BJ)": -1.24, "rev-vdW-DF2": -1.26, "RPBE": -0.92}, "agreement": "The slab's 3 methods with dispersion agree on the sign, and span 0.15 eV, or 11% of r²SCAN+rVV10's value. RPBE, without dispersion, has the same sign as r²SCAN+rVV10."}, {"quantity": "reaction energy before anything leaves", "definition": "The energy of the path's end less that of the reactants apart.", "eV": {"r²SCAN+rVV10": -1.9, "CCSD(T) on a cluster": -1.69, "HSE06-D3(BJ)": -1.7, "rev-vdW-DF2": -1.68, "RPBE": -0.99, "ωB97M-V on a cluster": -1.77}, "agreement": "The slab's 3 methods with dispersion agree on the sign, and span 0.22 eV, or 12% of r²SCAN+rVV10's value. RPBE, without dispersion, has the same sign as r²SCAN+rVV10.", "zero_point_term_to_add_eV": {"r²SCAN+rVV10": 0.2}}, {"quantity": "desorption energy of what leaves", "definition": "The energy of the products apart less that of the path's end. It includes the surface's relaxation afterwards, and no barrier to it was searched for. In r²SCAN+rVV10 its surface after the step lies 0.35 eV above the lowest product found, so a better way to the gas may need up to that much less.", "eV": {"r²SCAN+rVV10": 0.86, "CCSD(T) on a cluster": 0.77, "HSE06-D3(BJ)": 0.81, "rev-vdW-DF2": 0.8, "RPBE": 0.48, "ωB97M-V on a cluster": 0.79}, "agreement": "The slab's 3 methods with dispersion agree on the sign, and span 0.06 eV, or 7% of r²SCAN+rVV10's value. RPBE, without dispersion, has the same sign as r²SCAN+rVV10.", "zero_point_term_to_add_eV": {"r²SCAN+rVV10": -0.09}}], "states": {"about": "All of these are r²SCAN+rVV10's, unless a key names another method. An atom's number is its place in the cell, and a bonded neighbour is any atom within about 1.3 times the sum of the covalent radii, which at a saddle can be a mere contact. Energies count from the surface before the step, with any arriving gas far away. Stiff vibrations are the harmonic ones above 1300 cm⁻¹, of the atoms around the reacting bonds alone. A slab's gap and edges are those of the whole thin slab at its k-points, surface states and underside included, so they aren't the material's own. Where a molecule has no bound empty level, its LUMO is a state of its box. The dipole is the whole cell's, and is positive where its positive end is on top. Bader's charges are from VASP's smooth valence density, in basins that critic2 found, and in tests lay up to 0.23 e from those of our DFT code (about 6% of Si's, and 10% of H's). ", "in_order": [{"state": "the surface before the step", "is": "a minimum", "lengths_Å": {"Zr81–O85": 1.94}, "bonded_neighbours_Å": {"Zr81": "F111 1.92, O85 1.94, O78 1.95, O57 1.95", "O85": "Si61 1.61, Zr81 1.94"}, "bader_charges_e": {"Zr81": 2.67, "O85": -1.45}, "gap_eV": {"r²SCAN+rVV10": 6.46, "HSE06-D3(BJ)": 7.64}, "band_edges_from_the_vacuum_eV": {"r²SCAN+rVV10": {"highest_filled": -8.23, "lowest_empty": -1.77}, "HSE06-D3(BJ)": {"highest_filled": -9.11, "lowest_empty": -1.47}}, "dipole_e_Å": -0.03, "angles_deg": {"Zr81–O85–Si61": 144}}, {"state": "the first arriving gas", "is": "a molecule of HF", "lengths_Å": {"F112–H113": 0.92}, "stiff_vibrations_per_cm": [4055], "bonded_neighbours_Å": {"F112": "H113 0.92", "H113": "F112 0.92"}, "bader_charges_e": {"F112": -0.77, "H113": 0.77}, "homo_lumo_gap_eV": {"r²SCAN+rVV10": 9.72, "HSE06-D3(BJ)": 10.73}}, {"state": "the second arriving gas", "is": "a molecule of H₂O", "lengths_Å": {"O114–H115": 0.96}, "stiff_vibrations_per_cm": [1629, 3778, 3882], "bonded_neighbours_Å": {"O114": "H115 0.96, H116 0.96", "H115": "O114 0.96"}, "bader_charges_e": {"O114": -1.25, "H115": 0.62}, "homo_lumo_gap_eV": {"r²SCAN+rVV10": 7.19, "HSE06-D3(BJ)": 7.95}}, {"state": "the path's start", "is": "no minimum, but the point from which DFT's free relaxation began, as the potential's search placed it", "energy_eV": -0.68, "lengths_Å": {"Zr81–F112": 3.89, "O114–H113": 1.63, "O85–H115": 3.57, "F112–H113": 0.95, "O114–H115": 0.96, "Zr81–O85": 1.94}}, {"state": "the path's end", "is": "a minimum", "energy_eV": -1.9, "lengths_Å": {"Zr81–F112": 1.96, "O114–H113": 0.96, "O85–H115": 1.04, "F112–H113": 2.36, "O114–H115": 1.5, "Zr81–O85": 2.2}, "stiff_vibrations_per_cm": [1416, 1608, 2503, 3570, 3798], "bonded_neighbours_Å": {"Zr81": "O57 1.96, O78 1.96, O85 2.20, F112 1.96, F111 1.99", "O85": "H115 1.04, Si61 1.65, Zr81 2.20", "F112": "Zr81 1.96", "H113": "O114 0.96", "O114": "H113 0.96, H116 0.98", "H115": "O85 1.04"}, "bader_charges_e": {"Zr81": 2.73, "O85": -1.5, "F112": -0.74, "H113": 0.66, "O114": -1.29, "H115": 0.7}, "gap_eV": {"r²SCAN+rVV10": 6.08, "HSE06-D3(BJ)": 7.36}, "dipole_e_Å": 0.04}, {"state": "the surface after the step", "is": "a minimum", "lengths_Å": {"Zr81–F112": 1.96, "O85–H115": 0.97, "Zr81–O85": 2.27}, "stiff_vibrations_per_cm": [3635], "bonded_neighbours_Å": {"Zr81": "O78 1.95, O57 1.95, O85 2.27, F112 1.96, F111 1.97", "O85": "H115 0.97, Si61 1.67, Zr81 2.27", "F112": "Zr81 1.96", "H115": "O85 0.97"}, "bader_charges_e": {"Zr81": 2.72, "O85": -1.48, "F112": -0.73, "H115": 0.7}, "gap_eV": {"r²SCAN+rVV10": 5.94, "HSE06-D3(BJ)": 7.24}, "band_edges_from_the_vacuum_eV": {"r²SCAN+rVV10": {"highest_filled": -8.34, "lowest_empty": -2.4}, "HSE06-D3(BJ)": {"highest_filled": -9.27, "lowest_empty": -2.03}}, "dipole_e_Å": -0.27}, {"state": "the leaving gas", "is": "a molecule of H₂O", "lengths_Å": {"O114–H113": 0.96}, "stiff_vibrations_per_cm": [1634, 3778, 3882], "bonded_neighbours_Å": {"H113": "O114 0.96", "O114": "H116 0.96, H113 0.96"}, "bader_charges_e": {"H113": 0.61, "O114": -1.22}, "homo_lumo_gap_eV": {"r²SCAN+rVV10": 7.2, "HSE06-D3(BJ)": 7.96}}]}, "structures": {"about": "Positions in Å of the reacting groups and the atoms that hold them, with the vacuum along +z. The minima and saddles are r²SCAN+rVV10's. The slab is periodic in its plane, so two bonded atoms may be printed a cell apart.", "the path's start": "O57 5.16 10.95 11.72; Si61 7.48 14.16 11.86; O78 3.40 13.22 12.53; Zr81 4.99 12.27 13.15; O85 6.49 13.49 12.94; F111 5.02 11.52 14.92; F112 4.60 14.39 16.39; H113 5.48 14.13 16.63; O114 6.99 13.57 16.89; H115 7.65 13.94 16.29; H116 6.98 12.63 16.72", "the path's end": "O57 5.32 11.02 11.73; Si61 7.51 14.13 11.75; O78 3.47 13.18 12.55; Zr81 4.89 12.09 13.32; O85 6.56 13.47 12.93; F111 3.92 10.58 14.18; F112 5.63 12.46 15.10; H113 7.68 13.48 15.69; O114 7.90 14.11 14.99; H115 7.03 13.69 13.83; H116 8.86 14.08 14.83"}, "notes_on_the_results": {"doubts": ["Off the path, the search met a minimum at -2.07 eV in r²SCAN+rVV10, in which bonds have already changed (F112–H113 parted). So there may be an easier way, and no value counts from it."]}, "run_times": ["search for the lowest product with the learned potential PET-MAD and D3(BJ), 3 runs (113 to 116 atoms): 355 to 516 s each on 16 vCPUs (AMD EPYC).", "search for the step's paths with the learned potential PET-MAD and D3(BJ) (116 atoms): 5,425 s on 16 vCPUs (AMD EPYC).", "starts for a second search with the learned potential PET-MAD and D3(BJ) (116 atoms): 318 s on 8 vCPUs (AMD EPYC).", "searches for saddles and their ends with a learned potential, and not DFT (116 atoms): 163 s on one shared H100.", "single points on a second search's paths with the learned potential PET-MAD and D3(BJ) (116 atoms): 172 s on 4 vCPUs (AMD EPYC).", "first guesses at the step's saddles with the learned potential PET-MAD and D3(BJ) (113 atoms): 456 s on 16 vCPUs (AMD EPYC).", "relaxations with a learned potential, and not DFT (113 atoms): 49 s on one shared H100.", "checks of the proposed structures with the learned potential PET-MAD and D3(BJ) (113 atoms): 29 s on 8 vCPUs (AMD EPYC).", "single points of a molecule or a capped cluster in HSE06-D3(BJ), ωB97M-V, r²SCAN+rVV10, in a triple-zeta basis, in PySCF, 7 runs (2 to 16 atoms): 9 to 111 s each on 8 vCPUs (AMD EPYC, Intel Xeon).", "CCSD(T) of a molecule or a capped cluster in a triple-zeta basis, with MP2 in a quadruple-zeta one, in PySCF, 4 runs (11 to 16 atoms): 227 to 1,165 s each on 16 vCPUs (AMD EPYC).", "CCSD(T) of a molecule or a capped cluster in a triple-zeta basis, with MP2 in a quadruple-zeta one, in PySCF, 3 runs (2 to 3 atoms): 6 to 10 s each on 8 vCPUs (AMD EPYC, Intel Xeon)."]}